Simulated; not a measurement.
{"film": "amorphous In–Zn oxide (In:Zn = 2:1)", "defect": "one H in an oxygen vacancy", "method": "Plane-wave PAW DFT in VASP 6.6.1, with the potentials In_d, Ga_d_GW, Zn, O and H, at 450 eV, in a periodic amorphous cell of about 72 metal atoms, made self-consistent at the one k-point (¼, ¼, ¼). Each run begins with a rough one in PBEsol, which in a charged cell gives a BRMIX warning, as it starts from neutral atoms. Every run is a single point at a structure that r²SCAN relaxed in our DFT code, in a cell that a learned potential had quenched. A defect's structure is a minimum from a search about one site. It needn't be the lowest there, nor its charge the stable one. The cell has one defect for about 100 O, and a uniform background cancels any charge. Its O are matched to the perfect film's by the least movement, which also names any vacant site, and a distance from the defect is from the nearest of that site and its H. r²SCAN and LAK are meta-GGAs, and HSE06 is a screened hybrid. A shift is a core electron's binding energy, as XPS sees it, less its element's mean in the perfect cell. An initial-state shift has no hole, and is that of the depth of r²SCAN's 1s level, for the metals too. A shift with the hole comes from the cost in total energy of taking an electron from one atom's O 1s, In 3d, Ga 2p or Zn 2p shell and out of the cell, while the valence electrons relax, without spin, and the atoms and the other core electrons are held. That cost less the 1s level's depth is set against its mean over eight O, or two atoms of that metal, drawn at random from the perfect cell, and the difference is added to the initial-state shift. A defect's cell is aligned with the perfect one on the levels of the half of the atoms that lie furthest from the defect. The atoms described are any hydroxyl's O, the nearest metal to any H on metal and, where electrons are trapped, the nearby metal or pair of metals whose spheres gain most s electrons in r²SCAN. Beside an H, those must also match the metals that hold the electrons in our DFT code. If that leaves no O or no metal, the most changed one is added, which is that within 4 Å whose 1s level the defect moves most, up or down. In, Ga and Zn count as bonded to O within 2.65, 2.35 and 2.5 Å, and to H within 2.45, 2.2 and 2.25, and H to O within 1.3.", "film's_making": "The film is modelled by 8 cubic, periodic and stoichiometric cells of 168 atoms, with no surface and no hydrogen of their own. A learned potential cooled each from a melt, at 30 K/ps from 1,900 to 700 K, at no pressure. Most compositions were cooled more slowly, but those like this one then tend to crystallise. r²SCAN relaxed the cells to zero pressure, though a cube keeps a shear stress of about 1 GPa, and aged them: it put a vacancy (neutral, and +2) or a proton at each O, or a hydride beside each metal atom, relaxed, undid that and relaxed again, and kept any form that was over 0.04 eV lower with no O–O or metal–metal bond. A wider search can still find lower ones. A sputtered or ALD film isn't made so, and its structure may differ.", "known_errors": "An initial-state shift can have the wrong sign beside a defect: in our first 450 or so defects, r²SCAN's hole added 0.4 to 1.0 eV at a hydroxyl, and took 0.3 to 1.0 eV from a metal with trapped electrons, 0.2 ± 0.1 from a hydride's metal and 0.1 ± 0.2 from an O beside a vacancy. Beside a charged defect that was alone, with no free carriers, the shifts would be roughly 0.2 eV higher for each positive charge and lower for each negative one, which can be 100% of them, and that isn't added. The few drawn atoms leave the zero of the shifts with a hole unsure by about 0.04 eV, or 8% of a shift of 0.5 eV. In five defects' cells, a cutoff of 600 eV or four k-points moved r²SCAN's shifts by at most 0.01 eV, or 2% of their mean size. Between gases, such shifts were within about 5% of those of PySCF with all electrons, though each metal had only two or three gases. No larger cell was tried, and no second code has repeated a film.", "lab_check": "Against hydroxyls' measured O 1s shifts in eight crystalline hydroxides and oxyhydroxides, r²SCAN's were 14% (0.16 eV) off on average, mostly too small, which passes our bar of 25%. LAK's and HSE06's were 12% off. In amorphous InGaZnO₄, ZnGa₂O₄ and ZnAl₂O₄, seven separations of O 1s from a metal's line, less the same in that metal's own oxide, were 92% (0.23 eV) off in r²SCAN, which misses that bar, though the sources themselves scatter by 0.1 to 0.3 eV. The shifts of metal–metal bonds in GaSe and InSe had the right sign and were 33% too small, but are too few for a test. No shift at a vacancy or a hydride was checked.", "series": "XPS shifts: single H atoms in oxygen vacancies in amorphous In–Zn oxide (In:Zn = 2:1)", "cell": {"name": "cell 8, site 113", "atoms_with_no_defect": "In48 Zn24 O96", "side_Å": 13.08, "film's_density_g/cm³": 6.48}, "charge": "−1", "hydrogen_is": "H on metal", "metals_about_the_vacant_site_in_the_perfect_film": "In3Zn", "atoms_within_4_Å_of_the_defect_or_described_below,_by_their_numbers_in_this_cell,_xyz_in_Å": "the vacant site: 0.02 0.17 -0.02; H 167: 0.00 0.00 0.00; In 26: 1.39 -0.80 0.75; In 40: 0.52 2.05 1.14; Zn 51: -0.87 2.11 -1.60; O 104: 2.51 1.16 0.33; O 137: 0.94 0.53 2.53; O 131: 0.66 2.88 -0.79; O 87: -1.48 1.94 1.75; O 121: 0.04 -1.24 -2.77; O 72: -2.28 -1.98 -0.38; O 130: -2.35 0.97 -1.82; O 88: -1.89 -1.13 2.46; O 166: 0.83 -2.39 2.27; O 80: 2.67 -2.16 -0.05; In 21: -1.15 -2.75 -1.89; In 15: -3.03 0.57 2.16; In 1: -0.38 -0.62 3.70; In 34: -3.63 -0.67 -1.37; O 129: -0.42 1.86 -3.55; In 33: 2.93 2.58 -1.29; In 38: -5.33 0.87 3.97", "about_this_form": ["A wider search in r²SCAN has since found a lower form at this site and charge.", "In r²SCAN this form's highest filled level lies over the conduction edge or within 0.3 eV of it, so in a larger cell the band may take its electrons.", "Its H is bonded as at charge +1, and metals nearby trap the two further electrons. Except in Ga-rich films with no In, such forms nearly always lie over their site's form at +1 in HSE06, even with the Fermi level at the conduction edge."], "atoms": [{"line": "O 1s of atom 72", "is": "the most changed O within 4 Å", "neighbours_(and_how_many_O_each_metal_has)": "Zn at 1.92 Å (4 O), In at 2.04 Å (5 O), In at 2.13 Å (6 O)", "from_the_defect_Å": 3.05, "in_the_perfect_film": "Zn at 1.99 Å (4 O), In at 2.10 Å (5 O), In at 2.21 Å (6 O), In at 2.23 Å (6 O)", "moved_from_there_Å": 0.12, "initial-state_shift_in_r²SCAN_eV": -1.01, "of_which_the_change_from_the_perfect_film_eV": -0.82, "shift_with_the_hole_eV": {"r²SCAN": -1.03, "LAK": -1.07, "HSE06": -1.06}}, {"line": "In 3d of atom 26", "is": "the nearest metal to an H on metal", "neighbours": "O at 2.02, 2.27, 2.27 and 2.30 Å; H at 1.77 Å; nearest metal In at 3.01 Å", "from_the_defect_Å": 1.77, "in_the_perfect_film": "O at 2.03, 2.14, 2.20, 2.23, 2.23 and 2.61 Å; nearest metal In at 3.02 Å", "moved_from_there_Å": 0.37, "initial-state_shift_in_r²SCAN_eV": 0.51, "of_which_the_change_from_the_perfect_film_eV": 0.42, "shift_with_the_hole_eV": {"r²SCAN": 0.32, "LAK": 0.31, "HSE06": 0.32}}, {"line": "In 3d of atom 15", "is": "a metal with a share of the trapped electrons", "neighbours": "O at 2.07, 2.11 and 2.15 Å; nearest metal In at 2.94 Å", "from_the_defect_Å": 3.76, "in_the_perfect_film": "O at 2.12, 2.17, 2.18, 2.18, 2.21 and 2.30 Å; nearest metal In at 3.02 Å", "moved_from_there_Å": 1.82, "s_electrons_gained_in_r²SCAN": 0.2, "initial-state_shift_in_r²SCAN_eV": 0.31, "of_which_the_change_from_the_perfect_film_eV": 0.72, "shift_with_the_hole_eV": {"r²SCAN": -0.57, "LAK": -0.65, "HSE06": -0.69}}, {"line": "In 3d of atom 38", "is": "a metal with a share of the trapped electrons", "neighbours": "O at 2.07, 2.16, 2.26, 2.37 and 2.39 Å; nearest metal In at 2.94 Å", "from_the_defect_Å": 6.71, "in_the_perfect_film": "O at 2.04, 2.10, 2.15, 2.25 and 2.29 Å; nearest metal Zn at 3.03 Å", "moved_from_there_Å": 0.24, "s_electrons_gained_in_r²SCAN": 0.05, "initial-state_shift_in_r²SCAN_eV": 0.23, "of_which_the_change_from_the_perfect_film_eV": -0.08, "shift_with_the_hole_eV": {"r²SCAN": -0.43, "LAK": -0.5, "HSE06": -0.57}}], "other_atoms_within_4_Å": {"columns": "the atom (and its neighbours), its distance from the defect in Å, its initial-state shift in r²SCAN, and the change in that from the perfect film, in eV", "rows": ["In 40 (5 O and 1 H, was 6 O) 2.26 0.67 0.63", "Zn 51 (4 O) 2.66 0.61 0.37", "O 104 (In4) 2.70 0.17 0.23", "O 137 (In4) 2.73 0.76 0.10", "O 131 (In3Zn) 2.90 0.62 0.47", "O 87 (In3) 2.91 0.19 0.50", "O 121 (In3) 3.04 -0.32 -0.19", "O 130 (In2Zn2) 3.08 -0.35 -0.14", "O 88 (In2Zn) 3.30 -0.17 -0.19", "O 166 (In4Zn, was In3Zn) 3.40 0.34 0.18", "O 80 (In2Zn) 3.43 -0.16 0.12", "In 21 (5 O) 3.53 -0.54 -0.33", "In 1 (5 O, was 4 O) 3.77 0.22 -0.04", "In 34 (6 O) 3.94 -0.64 -0.47", "O 129 (In2Zn2) 3.95 0.20 -0.27", "In 33 (6 O) 3.99 0.34 0.12"]}, "initial-state_shifts_in_r²SCAN_of_the_cell's_95_O": {"mean_change_from_the_perfect_film_of_the_11_within_4_Å_eV": 0.0, "greatest_eV": {"here": 0.78, "at_the_same_sites_in_the_perfect_film": 0.82}, "number_over_+0.8_eV": {"here": 0, "at_the_same_sites_in_the_perfect_film": 1}}, "rough_addition_to_the_shifts_beside_the_defect_if_it_were_alone,_with_no_background_or_free_carriers,_as_a_point_charge_in_the_film's_calculated_static_permittivity_eV": -0.19, "mean_seconds_for_one_hole_on_16_vCPUs,_with_the_last_two_starting_from_r²SCAN's_orbitals": {"the start in PBEsol": 232, "r²SCAN": 455, "LAK": 469, "HSE06": 2201}, "run_times": ["r²SCAN ground state, with core levels and field gradients, in VASP, 2 runs (168 atoms): 609 to 753 s each on 16 vCPUs (AMD EPYC, Intel Xeon).", "single points with a core hole in r²SCAN, then LAK, then HSE06, in VASP, 4 runs (168 atoms): 3,081 to 3,594 s each on 16 vCPUs (AMD EPYC, Intel Xeon).", "LAK ground state, with core levels and field gradients, in VASP (168 atoms): 830 s on 16 vCPUs (AMD EPYC).", "HSE06 ground state, with core levels and field gradients, in VASP (168 atoms): 2,115 s on 16 vCPUs (AMD EPYC)."]}